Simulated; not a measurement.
{"formula": "Zn4Te3Se", "space_group": "P-43m", "property": "relaxed structure and formation energy", "method": {"name": "r²SCAN+rVV10", "program": "dft", "known_error": "On compounds with a large volume per atom in our tests, it missed measured formation enthalpies by 0.06 eV per atom and volumes by 1.7% on average. Its competing phases and elements may have used one too. Put on one zero, their energies agreed within 0.13 meV per atom in nine of ten, but about one magnetic run in fifty ended in another state."}, "notes": ["A learned potential took the relaxation's first steps, and DFT finished it. No distortion of lower symmetry was looked for, except any that an order of spins or orbitals brings, so the crystal may be unstable against one.", "The values with spin–orbit coupling rest on a further run, with no atom moved. All the others leave it out.", "The hull is built from a list of measured and predicted phases of these elements, in the same method. Most of those were relaxed by a learned potential and then loosely by DFT, which in a few left the potential's cell as it was.", "The formation energy is relative to hcp Zn, trigonal Te and trigonal Se.", "Our list of phases has no other structure of this formula, so none was compared.", "The gap in r²SCAN+rVV10 is typically 20 to 30% too narrow, by our tests.", "With spin–orbit coupling a gap in r²SCAN+rVV10 is usually too narrow, so it needn't be nearer the real one than the gap without."], "structure": {"cell": {"a": 5.974}, "sites": [["Zn", "4e", 0.2406, 0.2406, 0.2406], ["Te", "3c", 0, 0.5, 0.5], ["Se", "1a", 0, 0, 0]], "relaxed_in": "r²SCAN+rVV10", "before_relaxation": {"source": "an ordered model of a disordered alloy, made by putting other elements into a structure from the Materials Project or the Crystallography Open Database and relaxing it with the learned potential PET-OMat", "space_group": "P-43m", "cell": {"a": 6.08}, "sites": [["Zn", "4e", 0.241, 0.241, 0.241], ["Te", "3c", 0, 0.5, 0.5], ["Se", "1a", 0, 0, 0]]}}, "values": {"formation_energy_eV_per_atom": -0.59, "energy_above_hull_meV_per_atom": 18, "cohesive_energy_eV_per_atom": 2.71, "band_gap_eV": 1.58, "gap_is_direct": true, "least_direct_gap_eV": 1.58, "density_g_per_cm3": 5.63, "volume_Å3_per_atom": 26.65, "magnetic_order": "none", "formation_energy_with_spin_orbit_eV_per_atom": -0.583, "band_gap_with_spin_orbit_eV": 1.34, "least_direct_gap_with_spin_orbit_eV": 1.34, "dimensions_of_bonding": 3, "is_polar": false, "nearest_neighbours_Å": {"Zn–Se": 2.49, "Zn–Te": 2.62}, "neighbours": {"Zn": "1 Se at 2.49 Å and 3 Te at 2.62 Å [ZnSeTe₃ tetrahedron]", "Te": "4 Zn at 2.62 Å", "Se": "4 Zn at 2.49 Å"}, "lowest_mixture_of_other_formulas": [{"formula": "ZnTe", "space_group": "F-43m", "share_of_atoms": 0.75, "formation_energy_eV_per_atom": -0.534, "structure_is_from": "the Materials Project"}, {"formula": "ZnSe", "space_group": "F-43m", "share_of_atoms": 0.25, "formation_energy_eV_per_atom": -0.828, "structure_is_from": "the Materials Project"}], "energy_above_that_mixture_meV_per_atom": 18}, "notes_on_the_results": {"notes": ["Through its 3 Te and 1 Se, Zn shares corners with 12 Zn (Zn–Se/Te–Zn 108 to 113°).", "No moments survive from a start with parallel spins.", "The band gap is direct, at Γ."]}, "run_times": {"relaxation_and_ground_state": ["The learned potential PET-MAD, first guess at the structure, which DFT may not use (8 atoms): 20 s on 4 vCPUs (Intel Xeon).", "r²SCAN+rVV10 single point, 3 runs (8 atoms): from 7 s (32 k-points) to 13 s (54 k-points, spin-polarised) on 4 vCPUs, summing to 28 s.", "r²SCAN+rVV10 relaxation (8 atoms, 54 k-points, 5 steps): 9 s on 4 vCPUs (Intel Xeon 6975P-C).", "r²SCAN+rVV10 single point with band energies, 2 runs (8 atoms, 54 k-points): 11 s (bands at 10 k-points) and 25 s (bands at 19 k-points) on 4 vCPUs.", "r²SCAN+rVV10+SOC single point with band energies (8 atoms, 32 k-points, bands at 9 k-points): 21 s on 4 vCPUs (Intel Xeon Platinum 8375C).", "r²SCAN+rVV10+SOC single point with band energies (8 atoms, 32 k-points, with a search for the band edges over many further k-points): 8 s on 16 vCPUs (Intel Xeon).", "Together these used 9.7 vCPU-minutes."]}}